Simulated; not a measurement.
{"formula": "CuCo3Sn2S8", "space_group": "Imm2", "property": "electric field gradients and quadrupole couplings", "method": {"name": "r²SCAN", "program": "dft", "known_error": "In our tests on 74 crystals, none a known magnet or with a U, 83 quadrupole couplings lay typically 10% from the measured ones, but small ones can be far off, and in four salts with nearly degenerate d orbitals Fe's Mössbauer splittings were mostly 1.6 to 3 times too large."}, "notes": ["The gradients are for atoms at rest. Vzz is the tensor's principal value of largest size. A coupling is the size of eQVzz/h, for the isotope's tabulated quadrupole moment Q (Stone, IAEA, INDC(NDS)-0833, 2021). A site's number counts its element's sites in the structure's order.", "Spin–orbit coupling is left out, which can move the gradients at and beside Sn. In our tests it moved some heavy elements' by next to nothing, and Bi's in Bi₂Se₃ by over half.", "The gradients are those of the magnetic state, whose order, uneven filling of the orbitals or slight distortion can give a site a gradient or an asymmetry that the structure's symmetry forbids. Where it makes a site's atoms differ, the largest is given. An NQR line leaves out the hyperfine field of that order, which would split it.", "The remaining notes are on the crystal's structure and ground state.", "r²SCAN can give a metal moments that are too large, or that the real one lacks, and can choose the wrong order."], "caution": "Some of these results are doubtful; see the notes after them.", "values": {"sites": {"Cu": {"Vzz_1e21_V_per_m2": 1.74, "asymmetry": 0.39, "Vzz_axis": "along a", "isotope": "63Cu", "quadrupole_coupling_size_MHz": 9.23, "highest_NQR_line_MHz": 4.73}, "Co1": {"Vzz_1e21_V_per_m2": -0.72, "asymmetry": 0.45, "isotope": "59Co", "quadrupole_coupling_size_MHz": 7.36, "highest_NQR_line_MHz": 1.54}, "Co2": {"Vzz_1e21_V_per_m2": -1.31, "asymmetry": 0.31, "isotope": "59Co", "quadrupole_coupling_size_MHz": 13.3, "highest_NQR_line_MHz": 2.81}, "Sn": {"Vzz_1e21_V_per_m2": -3.86, "asymmetry": 0.47}, "S1": {"Vzz_1e21_V_per_m2": 2.05, "asymmetry": 0.72, "isotope": "33S", "quadrupole_coupling_size_MHz": 3.44, "highest_NQR_line_MHz": 1.86}, "S2": {"Vzz_1e21_V_per_m2": 1.83, "asymmetry": 0.91, "isotope": "33S", "quadrupole_coupling_size_MHz": 3.07, "highest_NQR_line_MHz": 1.73}, "S3": {"Vzz_1e21_V_per_m2": 2.22, "asymmetry": 0.65, "isotope": "33S", "quadrupole_coupling_size_MHz": 3.73, "highest_NQR_line_MHz": 1.99}, "S4": {"Vzz_1e21_V_per_m2": 1.65, "asymmetry": 0.73, "isotope": "33S", "quadrupole_coupling_size_MHz": 2.77, "highest_NQR_line_MHz": 1.5}}}, "structure": {"cell": {"a": 6.995, "b": 7.194, "c": 9.905}, "sites": [["Cu", "2a", 0, 0, 0], ["Co", "2b", 0, 0.5, 0.2699], ["Co", "4c", 0.2516, 0, 0.3838], ["Sn", "4d", 0, 0.2505, 0.6343], ["S", "4c", 0.2461, 0, 0.1515], ["S", "4c", 0.2556, 0, 0.6165], ["S", "4d", 0, 0.2155, 0.3788], ["S", "4d", 0, 0.2817, 0.8869]], "relaxed_in": "r²SCAN", "starting_structure": "a calculated one from the Materials Project"}, "ground_state": {"method": "r²SCAN", "program": "dft", "energy_above_hull_meV_per_atom": 38, "magnetic_order": "ferromagnetic", "kind_of_order_is_decided_in_this_method": false}, "notes_on_the_results": {"notes": ["By Löwdin's projections, Cu's d orbitals hold 9.74 electrons, and dxy + dx²−y² − (dxz + dyz)/2 − dz² is +0.01, with z along the axis of Vzz. These counts move charge from anions to cations, so they compare only between sites with like neighbours, and to about 0.03 electron. A positive imbalance makes Vzz more positive, but uneven p orbitals, which aren't counted, often outweigh it.", "At Co1, Co2, Sn, S1, S2, S3 and S4, a coarser mesh of k-points may change the gradient by up to a quarter, or by 0.04 × 10²¹ V/m² where it is small.", "Where the asymmetry is near 1, Vzz's sign and axis say little.", "The remaining notes are on the crystal's structure and ground state.", "The magnetic order is undecided, since the lowest states are too close to rank with confidence.", "The ground state's bands, in r²SCAN, touch or overlap only slightly, and that functional can close a real gap."]}, "run_times": {"this_property": ["r²SCAN single point with electric field gradients, 2 runs (14 atoms, spin-polarised): 65 s (7×7×7 k-mesh) and 2.5 min (9×9×9 k-mesh) on 16 vCPUs (AMD EPYC).", "r²SCAN single point (14 atoms, 384 k-points, spin-polarised): 2.0 min on 16 vCPUs (AMD EPYC).", "Together these used 89 vCPU-minutes."]}}